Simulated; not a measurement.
{"formula": "Y2Pd4InSn", "space_group": "P-3m1", "property": "electric field gradients and quadrupole couplings", "method": {"name": "r²SCAN", "program": "dft", "known_error": "In our tests on 74 crystals, 83 quadrupole couplings of various elements lay typically 10% from the measured ones, and within 25% four times in five, though small ones can be far off."}, "notes": ["The gradients are for atoms at rest. Vzz is the tensor's principal value of largest size. A coupling is the size of eQVzz/h, for the isotope's tabulated quadrupole moment Q (Stone, IAEA, INDC(NDS)-0833, 2021). A site's number counts its element's sites in the structure's order.", "Spin–orbit coupling is left out, which can move the gradients at and beside In and Sn. In our tests it moved some heavy elements' by next to nothing, and Bi's in Bi₂Se₃ by over half."], "caution": "Some of these results are doubtful; see the notes after them.", "values": {"sites": {"Y": {"Vzz_1e21_V_per_m2": -4.17, "asymmetry": 0.0}, "Pd1": {"Vzz_1e21_V_per_m2": null}, "Pd2": {"Vzz_1e21_V_per_m2": null}, "In": {"Vzz_1e21_V_per_m2": 18.5, "asymmetry": 0.0, "Vzz_axis": "along c", "isotope": "115In", "quadrupole_coupling_size_MHz": 345, "highest_NQR_line_MHz": 57.5}, "Sn": {"Vzz_1e21_V_per_m2": 14.4, "asymmetry": 0.0}}}, "structure": {"cell": {"a": 4.567, "c": 8.93}, "sites": [["Y", "2d", "1/3", "2/3", 0.2498], ["Pd", "2d", "1/3", "2/3", 0.5861], ["Pd", "2d", "1/3", "2/3", 0.9162], ["In", "1a", 0, 0, 0], ["Sn", "1b", 0, 0, 0.5]], "relaxed_in": "r²SCAN", "starting_structure": "a calculated one from the Open Quantum Materials Database"}, "ground_state": {"method": "r²SCAN", "program": "dft", "energy_above_hull_meV_per_atom": 1, "magnetic_order": "none"}, "notes_on_the_results": {"notes": ["In 10²¹ V/m², Vzz comes out as −0.32 (asymmetry 0.00) at Pd1 and −0.74 (asymmetry 0.00) at Pd2. That isn't given as a value, since it changes much with the k-points.", "By Löwdin's projections, In's p orbital along the axis of Vzz holds 0.68 electrons, and the two across it 0.83 each on average. These counts move charge from anions to cations, so they compare only between sites with like neighbours, and to about 0.03 electron. In our tests an imbalance of under 0.2 electron followed the gradient poorly.", "At Y and Sn, a coarser mesh of k-points may change the gradient by up to a quarter, or by 0.04 × 10²¹ V/m² where it is small."]}, "run_times": {"this_property": ["r²SCAN single point with electric field gradients, 2 runs (8 atoms): 13 s (1,344 k-points) and 17 s (2,916 k-points) on 16 vCPUs (AMD EPYC).", "r²SCAN single point (8 atoms, 726 k-points): 27 s on 4 vCPUs (AMD EPYC).", "Together these used 9.8 vCPU-minutes."]}}